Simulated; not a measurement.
{"formula": "Cr2Pt9Sb", "space_group": "P4/mmm", "property": "orbital make-up of the electronic states", "method": {"name": "r²SCAN, with Löwdin's projections of the states", "program": "our DFT code", "known_error": "In our tests on 61 crystals, our DFT code and VASP agreed within 0.05 eV on a centre and 1 point on a share nine times in ten, but another choice of orbitals often changes a share by 10 to 60% of itself, and typically moves a centre by 0.1 eV, or by 0.3 for an early metal's d and 0.7 for a metal's p."}, "notes": ["Our DFT code projects the states on free atoms' orbitals, made orthogonal by Löwdin's method, and our own script averages over energy, so counts and shares are approximate.", "A shell's centre is the mean energy of the middle 80% of its filled states, over all its element's atoms, and its marks are the means around their 10% and 90% points. Its count includes its share of the bonds, so a formally empty shell has one too.", "Energies are from the Fermi level, and states are counted down to −12 eV, or −17 for Cr 3d, Sb 5s and Sb 5p. A shell may have gaps between its marks, so its centre is a mean and needn't be a level. Weight in a distant band can pull a mark far out, and the centre too.", "Densities of states are of both spins, and are converged to about 5%, except beside narrow peaks and in dips. Those at the Fermi level are averaged over about 0.1 eV, so beside a steep edge they take in its tail.", "The rest of the states lies in shells that aren't named, such as most elements' outer s, or in no orbital, as between the atoms. Most metals' empty p shells aren't projected on, so their neighbours' counts and shares take in part of that weight.", "These states are calculated without spin–orbit coupling, which would split Pt 5d and Sb 5p.", "The remaining notes are on the crystal's structure and ground state.", "r²SCAN puts the magnetic metals Cr, Fe and Co too low in energy beside many of their compounds, so one that has been made can seem unstable, most of all where that element is among its competing phases.", "r²SCAN can give a metal moments that are too large, or that the real one lacks, and can choose the wrong order."], "caution": "The crystal's structure or ground state is in some doubt; see the notes after the results.", "values": {"filled_shells": {"Cr 3d": {"electrons_per_atom": 4.8, "centre_eV": -2.09, "lower_mark_eV": -5.2, "upper_mark_eV": -0.4}, "Pt 5d": {"electrons_per_atom": 9.0, "centre_eV": -3.61, "lower_mark_eV": -6.0, "upper_mark_eV": -1.1}, "Sb 5s": {"electrons_per_atom": 1.7, "centre_eV": -10.38, "lower_mark_eV": -12.6, "upper_mark_eV": -2.0}, "Sb 5p": {"electrons_per_atom": 3.1, "centre_eV": -5.89, "lower_mark_eV": -8.2, "upper_mark_eV": -1.8}}, "states_at_the_fermi_level_per_eV_per_atom": 1.0, "mean_states_per_eV_per_atom_in_ranges_from_the_fermi_level": {"−1.5 to 0 eV": 0.91, "−0.3 to 0 eV": 0.97, "0 to 0.3 eV": 0.91, "0 to 1.5 eV": 0.5}, "shares_at_the_fermi_level_percent": {"Pt 5d": 67, "Cr 3d": 26, "Sb 5p": 2, "Sb 5s": 1, "the rest": 5}, "states_at_the_fermi_level_per_eV_per_atom_of_its_element": {"Cr 3d": 1.57, "Pt 5d": 0.89, "Sb 5s": 0.062, "Sb 5p": 0.18}}, "structure": {"cell": {"a": 3.944, "c": 11.897}, "sites": [["Cr", "2g", 0, 0, 0.3421], ["Pt", "1c", 0.5, 0.5, 0], ["Pt", "2e", 0, 0.5, 0.5], ["Pt", "2h", 0.5, 0.5, 0.3377], ["Pt", "4i", 0, 0.5, 0.1763], ["Sb", "1a", 0, 0, 0]], "relaxed_in": "r²SCAN", "starting_structure": "a calculated one from the Alexandria database"}, "ground_state": {"method": "r²SCAN", "program": "our DFT code", "energy_above_hull_meV_per_atom": 36, "magnetic_order": "ferromagnetic", "kind_of_order_is_decided_in_this_method": false}, "notes_on_the_results": {"notes": ["Within 1.5 eV of the Fermi level the density of states, per eV and atom and averaged over about 0.1 eV, is highest (1.00) at the Fermi level. Within 1.5 eV of the Fermi level it is lowest (0.30) at the upper end of that range.", "The remaining notes are on the crystal's structure and ground state.", "The magnetic order is undecided, since the lowest states are too close to rank with confidence."]}, "run_times": {"this_property": ["Our DFT code, r²SCAN single point with density of states (12 atoms, 243 k-points, 1,734-point k-mesh for the density of states, spin-polarised): 49 s on 16 vCPUs (AMD EPYC)."]}}